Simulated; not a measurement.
{"property": "XPS core-level shifts at a defect", "host": "bixbyite Y₂O₃", "formula": "Y2O3", "space_group": "Ia-3", "defect": "Ge on a site of Y next to Si on a site of Y", "symbol": "Ge_Y–Si_Y(0)", "charge": 0, "series": ["Core-level shifts of Si in bixbyite Y₂O₃", "Core-level shifts of Ge in bixbyite Y₂O₃", "Core-level shifts of the host's atoms around a guest on a site of Y next to Si on a site of Y in bixbyite Y₂O₃"], "method": "Every value is calculated by DFT, and not measured, in the plane-wave PAW program VASP 6.6.1. The cell has 160 sites, on a lattice from r²SCAN in our DFT code, with one mean-value k-point, a cutoff of 410 eV, a finer grid for the density than usual and the PAW files Ge_d_GW, O, Si_GW and Y_sv. The start is the lowest state of this charge in an earlier search of many sites, shapes and spins, in r²SCAN and HSE06. Its relaxation is in the meta-GGA r²SCAN, as a closed shell. That state's bonds, charges and core levels are used to choose at most three atoms, within 5.5 Å of the defect. On that structure, r²SCAN, the screened hybrid HSE06 and the GGA PBEsol give each one's binding energy as the difference of two total energies (ΔSCF), without and with a whole core hole. Its electron leaves the cell, the valence electrons relax, and the atoms and the other core electrons are held. The hole has no spin, and there is no spin–orbit coupling. Such an energy holds a constant of the PAW file, so only its shift is given, from a reference in the same supercell. Our own code aligns each cell with the perfect one by its far atoms' core levels, and takes out the potential of a charged defect's images, as Kumagai and Oba's point charges (Phys. Rev. B 89, 195205) in the crystal's calculated static permittivity. Bader charges are from critic2, with the smooth valence density summed in the whole density's basins, so they can differ from all-electron ones. The warm-ups start from neutral atoms' density, which in a charged cell draws a harmless warning from VASP's mixer (BRMIX).", "definitions": "A positive shift is to a higher binding energy. It's that between two peaks of one sample, with one Fermi level, in the limit of few defects. A defect that moves the Fermi level also moves all the peaks together, which isn't counted. A charged defect's own potential is counted, with no screening by free carriers or by a nearby defect of the other sign. The initial-state part is from the Kohn–Sham core level in the ground state, and the screening part is the rest, which is negative where the electrons screen the hole better than at the reference. The final state is the one that an SCF with a closed shell reached, and there are no satellites, widths or intensities. Few atoms lie beside a dilute defect, so a shift doesn't show that its peak could be seen. A small v is a vacancy.", "lab_check": "This method missed its lab check, whose mark was a mean miss of 25%. On 36 shifts of a host's atom with one or two known bonds changed, r²SCAN's mean miss was 0.63 eV, or 56% of the measured shifts' mean size (59% in HSE06 and 52% in PBEsol). Of the 34 that were measured at 0.3 eV or more, it gave 33 the right sign and 1 almost no shift, but it gave the smaller shift of Si–H in silicon the wrong sign. All are lines of O, C, Si, Ge or As, so no metal's line was checked, and none was measured at a lone defect in a bulk crystal. They are of the same bond at a surface, at an interface or in a film, where its strain, screening and charge differ. Our shift was too large in 13 of the 14 where our defect was charged (mostly O–H), and too small in 15 of the 22 where it was neutral. On 6 shifts between two forms of a guest, mostly in heavily doped or implanted samples, r²SCAN's mean miss was 2.55 eV (89%), with every sign right. Most of that miss is from two shifts in SiO₂ between forms of opposite charge, which it made about 2.5 times too large.", "known_error": "In our tests in r²SCAN, a cell about twice as large moved 35 shifts at 16 charged defects by a mean 0.02 eV (1.5% of their mean size) and at most 0.08, and 12 shifts at 6 neutral ones by a mean 0.04 eV (6%) and at most 0.15, at a deep defect in silicon. A cutoff of 600 eV with harder PAW files for the light elements moved 20 shifts by a mean 0.01 eV (0.7%). Like atoms' core levels in the perfect cells differ by up to 0.04 eV, and mostly by under 0.01, so a shift of under 0.1 eV means little. Searching 61 defects again, with three times the random moves, found a lower state at 7 of their 183 stable charges (4%).", "notes": ["In our tests on a few gas molecules, the frozen core of this PAW file for Si made Si 2p shifts about 10% larger than all-electron ΔSCF's in PySCF with bonds to F or Cl, and about 20% with bonds to O."], "lines": [{"line": "Si 2p", "atom": "Si1", "which": "the defect's own Si", "neighbours_in_r²SCAN": "4 O at 1.65 to 1.69 Å", "Bader_charge_in_r²SCAN_e": 3.18, "against": "the line of Si_Y(+1) in the same crystal", "shift_eV": {"r²SCAN": -0.45, "HSE06": -0.46, "PBEsol": -0.42}, "agreement_between_methods": "The three methods agree on the sign. They span 0.04 eV, or 9% of their mean size.", "parts_in_r²SCAN_eV": {"initial_state": -0.46, "screening": 0.01}, "alignment_and_images_included_in_r²SCAN_eV": -0.26, "reference_sites_in_r²SCAN": [{"neighbours": "4 O at 1.69 Å", "Bader_charge_e": 3.18}]}, {"line": "Ge 2p", "atom": "Ge2", "which": "the defect's own Ge", "neighbours_in_r²SCAN": "3 O at 1.89 to 2.04 Å", "Bader_charge_in_r²SCAN_e": 1.27, "against": "the line of Ge_Y(+1) in the same crystal", "shift_eV": {"r²SCAN": -1.77, "HSE06": -1.81, "PBEsol": -1.62}, "agreement_between_methods": "The three methods agree on the sign. They span 0.19 eV, or 11% of their mean size.", "parts_in_r²SCAN_eV": {"initial_state": -1.65, "screening": -0.12}, "alignment_and_images_included_in_r²SCAN_eV": -0.25, "reference_sites_in_r²SCAN": [{"neighbours": "4 O at 1.82 Å", "Bader_charge_e": 2.39}]}, {"line": "O 1s", "atom": "O3", "which": "the O whose bonds the defect changes most, or one of several such, which is on or near a site of its own, 1.6 Å from the nearest part of the defect", "neighbours_in_r²SCAN": "1 Si at 1.65 Å and 2 Y at 2.46 to 2.54 Å", "Bader_charge_in_r²SCAN_e": -1.59, "against": "the line of O in the perfect crystal", "shift_eV": {"r²SCAN": 0.39, "HSE06": 0.38, "PBEsol": 0.33}, "agreement_between_methods": "The three methods agree on the sign. They span 0.06 eV, or 16% of their mean size.", "parts_in_r²SCAN_eV": {"initial_state": 0.05, "screening": 0.34}, "alignment_and_images_included_in_r²SCAN_eV": -0.03, "reference_sites_in_r²SCAN": [{"neighbours": "4 Y at 2.25 to 2.33 Å", "Bader_charge_e": -1.47}]}], "structure_in_r²SCAN": {"shape": "One Si lies 0.46 Å from a 6-fold site of Y, with 4 O at 1.65 to 1.69 Å. One Ge lies 0.40 Å from a 6-fold site of Y, with 3 O at 1.89 to 2.04 Å. Those two atoms are 3.90 Å apart. The site of Y that holds Si is of kind 2 of 2, which has 6 O at 2.25 to 2.33 Å in the perfect crystal. The site of Y that holds Ge is of kind 1 of 2, which has 6 O at 2.28 Å in the perfect crystal.", "largest_force_eV_per_Å": 0.04, "triplet_above_the_closed_shell_at_this_structure_and_k_point_eV": 3.41, "nearest_and_most_shifted_atoms": {"columns": "atom, x, y and z (Å from the defect's middle), Bader charge (e), and initial-state shift (eV; Ge 2p, O 1s, Si 2p and Y 3d) from its own site in the perfect crystal, or for one of the defect's own atoms from its reference", "rows": ["Si1 1.293 0.173 -1.452 +3.18 -0.46", "Ge2 -1.293 -0.173 1.452 +1.27 -1.65", "O3 0.637 1.351 -0.506 -1.59 +0.05", "O4 2.346 0.977 -2.495 -1.59 +0.76", "O5 0.359 -0.846 -2.423 -1.60 +0.62", "O6 2.267 -0.788 -0.453 -1.59 +0.83", "O7 -0.699 -1.533 0.277 -1.39 +0.05", "O8 -2.820 -1.178 2.260 -1.42 +0.39", "O9 -0.069 -1.009 2.853 -1.43 +0.26", "O10 -2.793 1.896 2.833 -1.42 -0.74", "O11 -2.959 1.335 -0.430 -1.43 -0.68", "O12 -0.643 1.915 -2.983 -1.42 -0.60", "Y13 1.146 -2.215 1.279 +2.20 +0.13", "Y14 -1.469 -2.569 3.612 +2.20 -0.04", "Y15 -3.757 0.206 3.880 +2.21 -0.02", "Y16 1.137 2.442 -4.087 +2.20 -0.08", "Y17 1.203 3.039 1.194 +2.22 +0.43", "Y18 1.248 -2.847 -4.030 +2.19 +0.48"]}, "references": {"Ge_Y(+1)": "One Ge lies on a 6-fold site of Y, with 4 O at 1.82 Å. The site of Y that holds Ge is of kind 2 of 2, which has 6 O at 2.25 to 2.33 Å in the perfect crystal.", "Si_Y(+1)": "One Si lies 0.36 Å from a 6-fold site of Y, with 4 O at 1.69 Å. The site of Y that holds Si is of kind 2 of 2, which has 6 O at 2.25 to 2.33 Å in the perfect crystal."}, "primitive_cell_Å": ["5.3045 5.3045 5.3045", "5.3045 -5.3045 -5.3045", "-5.3045 5.3045 -5.3045"], "supercell_matrix": [[-1, 1, 0], [0, -1, 1], [1, 2, 1]], "nearest_image_Å": 15}, "run_times": ["r²SCAN relaxation in VASP, with core levels and a triplet's single point, 3 runs (160 atoms): 1,394 to 3,206 s each on 16 vCPUs (AMD EPYC).", "r²SCAN relaxation of the perfect cell in VASP, with core levels (160 atoms): 748 s on 16 vCPUs (AMD EPYC).", "r²SCAN single point in VASP, and its Bader charges in critic2, 4 runs (160 atoms): 571 to 1,003 s each on 16 vCPUs (AMD EPYC).", "r²SCAN single points without a core hole and with each, in VASP, from a semilocal warm-up, 4 runs (160 atoms): 894 to 1,971 s each on 16 vCPUs (AMD EPYC, Intel Xeon).", "HSE06 single point without a core hole, in VASP, from a semilocal warm-up, 4 runs (160 atoms): 3,583 to 5,679 s each on 16 vCPUs (AMD EPYC, Intel Xeon).", "HSE06 single point with a core hole, in VASP, from a semilocal warm-up, 6 runs (160 atoms): 2,953 to 4,993 s each on 16 vCPUs (AMD EPYC, Intel Xeon).", "PBEsol single points without a core hole and with each, in VASP, from a semilocal warm-up, 4 runs (160 atoms): 345 to 1,044 s each on 16 vCPUs (AMD EPYC).", "PBEsol single point without a core hole, in VASP, from a semilocal warm-up (160 atoms): 372 s on 16 vCPUs (AMD EPYC)."]}